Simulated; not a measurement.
{"formula": "La2CoIrN", "space_group": "P4/mmm", "property": "magnetic ground state among collinear orders", "method": {"name": "r²SCAN", "program": "dft", "known_error": "On metals of V to Ni other than oxides and halides in our tests, it told rightly whether a magnet has a net moment or is an antiferromagnet in 82 of 96, made strong magnets' net moments 14% too large on average, and gave moments to 13 of 22 that have no magnetic order. Its competing phases and elements may have used any of our builds. Put on one zero, their energies agreed within 0.13 meV per atom in nine of ten, but about one magnetic run in fifty ended in another state."}, "notes": ["The moments are spins alone, and a site's is that within a sphere whose radius is about 0.4 of its atom's shortest bond.", "The values with spin–orbit coupling rest on a further run, with no atom moved and the spins started along c. All the others leave it out.", "Plain r²SCAN's moments in the antiferromagnetic metals that we tested were about right where the measured ones are large, but 1 to 2 μB too high where those are about 2 μB or less. Plain r²SCAN also gives moments, small or large, to many metals that have no magnetic order.", "r²SCAN puts the magnetic metals Cr, Fe and Co too low in energy beside many of their compounds, so this crystal's energy above the hull may be too high."], "caution": "Some of these results are doubtful; see the notes after them.", "values": {"magnetic_order": "antiferromagnetic", "kind_of_order_is_decided_in_this_method": true, "net_moment_μB_per_formula_unit": 0.0, "site_moments_μB": {"Co": [1.57, -1.57], "N": [0.15, -0.15]}, "with_spin_orbit": {"sizes_of_spin_moments_μB": {"Co": 1.59, "N": 0.16}}, "without_it_on_the_same_k_points": {"sizes_of_spin_moments_μB": {"Co": 1.59, "N": 0.16}}, "list_of_orders": [{"order": "the ground state's order (spins opposed in none of the Co–Co pairs at 3.66 Å and all at 5.15 Å)", "energy_meV_per_magnetic_atom": -39}, {"order": "parallel spins", "energy_meV_per_magnetic_atom": 0}, {"order": "spins opposed in half of the Co–Co pairs at 3.66 Å and none at 5.15 Å", "energy_meV_per_magnetic_atom": 27}, {"order": "spins opposed in all of the Co–Co pairs at 3.66 Å and half at 5.15 Å", "energy_meV_per_magnetic_atom": 59}]}, "structure": {"cell": {"a": 5.149, "c": 3.658}, "sites": [["La", "2e", 0, 0.5, 0.5], ["Co", "1a", 0, 0, 0], ["Ir", "1c", 0.5, 0.5, 0], ["N", "1b", 0, 0, 0.5]], "relaxed_in": "r²SCAN", "starting_structure": "a calculated one from the Alexandria database"}, "ground_state": {"method": "r²SCAN", "program": "dft", "energy_above_hull_meV_per_atom": 177}, "notes_on_the_results": {"notes": ["By their coarse meshes of k-points, the list's energies can be several meV off.", "Spins are parallel out to 3.66 Å, and opposed in all of the Co–Co pairs at 5.15 Å and in all at 6.32 Å. The spins form alternating (110) layers, 3.6 Å apart. The pairs that N bridges at over 140° are Co–N–Co at 3.66 Å (180°), all parallel.", "This is the lowest state found from 16 collinear starts. The list's distances and energies, per Co, are from rougher runs with fewer k-points, on one structure close to the final one. With the two compared states relaxed and with the full k-points, this state lies 37 meV per Co below parallel spins. The list leaves out further states, from +63 up."]}}